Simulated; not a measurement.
{"formula": "Ti2Pd3Cu", "space_group": "P4mm", "property": "relaxed structure and formation energy", "method": {"name": "r²SCAN", "program": "dft", "known_error": "On alloys and other crystals with few anions or none in our tests, it missed measured formation enthalpies by 0.05 eV per atom and volumes by 1.5% on average. Its competing phases and elements may have used any of our builds. Put on one zero, their energies agreed within 0.13 meV per atom in nine of ten, but about one magnetic run in fifty ended in another state."}, "notes": ["A learned potential took the relaxation's first steps, and DFT finished it. No distortion of lower symmetry was looked for, except any that an order of spins or orbitals brings, so the crystal may be unstable against one.", "The hull is built from a list of measured and predicted phases of these elements, in the same method. Most of those were relaxed by a learned potential and then loosely by DFT, which in a few left the potential's cell as it was.", "In our tests the cohesive energies of 22 transition metals missed by 0.4 eV per atom on average, and a compound carries its elements' errors in proportion.", "The states at the Fermi level are averaged over about 0.1 eV.", "A label such as Ti1 counts that element's sites, in the structure's order.", "The formation energy is relative to ω-Ti (lower in r²SCAN than its usual form), fcc Pd (ferromagnetic in r²SCAN, unlike the real metal; the moments lower that metal by about 10 meV per Pd atom) and fcc Cu.", "Our list of phases has no other structure of this formula, so none was compared."], "values": {"formation_energy_eV_per_atom": -0.566, "energy_above_hull_meV_per_atom": 0, "cohesive_energy_eV_per_atom": 4.83, "band_gap_eV": 0.0, "states_at_fermi_level_per_eV_per_atom": 0.36, "unenhanced_sommerfeld_coefficient_mJ_per_K2_per_mol_of_atoms": 0.86, "density_g_per_cm3": 8.99, "volume_Å3_per_atom": 14.73, "magnetic_order": "none", "dimensions_of_bonding": 3, "is_polar": true, "nearest_neighbours_Å": {"Ti–Pd": 2.61, "Pd–Cu": 2.62}, "neighbours": {"Ti1": "6 Pd (4 at 2.61, 1 at 2.69 and 1 at 2.88 Å), 4 Cu at 2.68 Å and 4 Ti at 3.25 Å", "Ti2": "9 Pd (4 at 2.65, 4 at 2.72 and 1 at 2.96 Å), 1 Cu at 2.76 Å and 4 Ti at 3.25 Å", "Pd1": "4 Cu at 2.65 Å, 5 Ti (1 at 2.69 and 4 at 2.72 Å) and 1 Pd at 2.77 Å", "Pd2": "5 Ti (4 at 2.65 and 1 at 2.88 Å) and 5 Pd (1 at 2.77 and 4 at 2.83 Å)", "Pd3": "5 Ti (4 at 2.61 and 1 at 2.96 Å), 1 Cu at 2.62 Å and 4 Pd at 2.83 Å", "Cu": "5 Pd (1 at 2.62 and 4 at 2.65 Å) and 5 Ti (4 at 2.68 and 1 at 2.76 Å)"}, "shortest_distances_of_other_pairs_Å": {"Cu–Cu": 3.25}, "lowest_mixture_of_other_formulas": [{"formula": "TiPdCu", "space_group": "Pnma", "share_of_atoms": 0.5, "formation_energy_eV_per_atom": -0.456, "structure_is_by_analogy": true}, {"formula": "TiPd2", "space_group": "Immm", "share_of_atoms": 0.5, "formation_energy_eV_per_atom": -0.649, "structure_is_from": "the Materials Project"}], "energy_above_that_mixture_meV_per_atom": -13}, "structure": {"cell": {"a": 3.254, "c": 8.343}, "sites": [["Ti", "1a", 0, 0, 0], ["Ti", "1b", 0.5, 0.5, 0.4967], ["Pd", "1a", 0, 0, 0.3223], ["Pd", "1a", 0, 0, 0.6547], ["Pd", "1b", 0.5, 0.5, 0.8513], ["Cu", "1b", 0.5, 0.5, 0.1655]], "relaxed_in": "r²SCAN", "before_relaxation": {"source": "a guess, made by putting other elements into another crystal's structure, and relaxing or resizing it with learned potentials", "space_group": "P4mm", "cell": {"a": 3.256, "c": 8.354}, "sites": [["Ti", "1a", 0, 0, 0], ["Ti", "1b", 0.5, 0.5, 0.4976], ["Pd", "1a", 0, 0, 0.3249], ["Pd", "1a", 0, 0, 0.6549], ["Pd", "1b", 0.5, 0.5, 0.8499], ["Cu", "1b", 0.5, 0.5, 0.1658]]}}, "notes_on_the_results": {"notes": ["The relaxed crystal is itself among the listed phases, one built by analogy with a form of Hf₂Pd₃Cu.", "No lower state came from starting with parallel or opposed spins."]}, "run_times": {"relaxation_and_ground_state": ["The learned potential PET-MAD, first guess at the structure, which DFT may not use (6 atoms): 9 s on 4 vCPUs (AMD EPYC).", "r²SCAN single point, 11 runs: from 9 s (6 atoms, 100 k-points, spin-polarised) to 39 s (12 atoms, 192 k-points, spin-polarised, light settings) on 4 vCPUs (AMD EPYC), summing to 3.5 min.", "r²SCAN single point (12 atoms, 192 k-points, spin-polarised, light settings): 16 s on 16 vCPUs (AMD EPYC).", "r²SCAN relaxation (6 atoms, 384 k-points, 5 steps): 19 s on 4 vCPUs (AMD EPYC).", "r²SCAN single point with band energies (6 atoms, 486 k-points, bands at 234 k-points): 22 s on 4 vCPUs (AMD EPYC).", "Together these used 21 vCPU-minutes."]}}